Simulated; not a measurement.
{"formula": "SrNiO3", "space_group": "Pm-3m", "property": "magnetic ground state among collinear orders", "method": {"name": "r²SCAN+U (U = 2.4 eV on Ni)", "program": "dft", "known_error": "On oxides and halides with a U in our tests, it told rightly whether a magnet has a net moment or is an antiferromagnet in 158 of 184, missed measured ordered moments by 0.3 μB on average, and gave an order to 10 of 11 that really have none. Its competing phases and elements may have used any of our builds. Put on one zero, their energies agreed within 0.13 meV per atom in nine of ten, but about one magnetic run in fifty ended in another state."}, "notes": ["The moments are spins alone, and a site's is that within a sphere whose radius is about 0.4 of its atom's shortest bond.", "The polarisation is averaged over about 0.1 eV."], "caution": "Some of these results are doubtful; see the notes after them.", "values": {"magnetic_order": "ferrimagnetic", "kind_of_order_is_decided_in_this_method": true, "net_moment_μB_per_formula_unit": 0.0, "site_moments_μB": {"Ni": 1.09, "O": -0.36}, "spin_polarisation_at_fermi_level_percent": 100, "whole_band_gap_of_the_insulating_spin_eV": 2.03, "list_of_orders": [{"order": "parallel spins on Ni", "energy_meV_per_magnetic_atom": 0}, {"order": "spins opposed in 1/6 of the Ni–Ni pairs at 3.83 Å", "energy_meV_per_magnetic_atom": 123}, {"order": "spins opposed in 1/3 of the Ni–Ni pairs at 3.83 Å", "energy_meV_per_magnetic_atom": 186}, {"order": "spins opposed in 2/3 of the Ni–Ni pairs at 3.83 Å (0.7 μB on Ni)", "energy_meV_per_magnetic_atom": 327}]}, "structure": {"cell": {"a": 3.832}, "sites": [["Sr", "1a", 0, 0, 0], ["Ni", "1b", 0.5, 0.5, 0.5], ["O", "3c", 0, 0.5, 0.5]], "relaxed_in": "r²SCAN+U (U = 2.4 eV on Ni)", "starting_structure": "a calculated one from the Materials Project"}, "ground_state": {"method": "r²SCAN+U", "program": "dft", "energy_above_hull_meV_per_atom": 147}, "notes_on_the_results": {"notes": ["By their coarse meshes of k-points, the list's energies can be several meV off.", "The crystal lies 147 meV per atom above another structure of this formula, one from our own calculations in space group Pnma.", "The pairs that O bridges at over 140° are Ni–O–Ni at 3.83 Å (180°). The sites' moments are cancelled by an opposed spin that is spread over the other atoms and between them.", "This is the lowest state found from ten collinear starts. The list's distances and energies, per Ni, are from rougher runs with fewer k-points, on the structure relaxed from parallel spins. With the two compared states relaxed and with the full k-points, the best other state of short period whose large spins aren't parallel (spins opposed in 1/3 of the pairs at 3.83 Å) lies 179 meV per Ni higher. An order that turns over less often, as with two layers up and two down, or unevenly, as with one spin in four, lies closer to parallel spins, at +123 meV per Ni in the rougher runs, but isn't counted as the best other state. The list leaves out the state without moments, which lies at +401.", "The electrons with a U may settle in several states, and this is the lowest that a search found in this cell.", "It is a half-metal, with its gap in the spin of the negative moments.", "The crystal comes out as a metal with its U, which suits insulators: a U favours moments, and an order of charges or orbitals that would open a gap can be missed."]}}